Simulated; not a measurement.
{"formula": "Fe4Ni15As", "space_group": "P4/mmm", "property": "relaxed structure and formation energy", "method": {"name": "r²SCAN", "program": "dft", "known_error": "On magnetic metals in our tests, it missed measured formation enthalpies by 0.08 eV per atom and volumes by 2% on average. Its competing phases and elements may have used any of our builds. Put on one zero, their energies agreed within 0.13 meV per atom in nine of ten, but about one magnetic run in fifty ended in another state."}, "notes": ["A learned potential took the relaxation's first steps, and DFT finished it. No distortion of lower symmetry was looked for, except any that an order of spins or orbitals brings, so the crystal may be unstable against one.", "The hull is built from a list of measured and predicted phases of these elements, in the same method. Most of those were relaxed by a learned potential and then loosely by DFT, which in a few left the potential's cell as it was.", "In our tests the cohesive energies of 22 transition metals missed by 0.4 eV per atom on average, and a compound carries its elements' errors in proportion.", "The states at the Fermi level are averaged over about 0.1 eV.", "A label such as Fe1 counts that element's sites, in the structure's order.", "Our list of phases has no other structure of this formula, so none was compared.", "r²SCAN puts the magnetic metals Cr, Fe and Co too low in energy beside many of their compounds, so one that has been made can seem unstable, most of all where that element is among its competing phases. In our tests, the formation energies of CoSb, Co₂P, Zr₂Co, HfCo₂, FeGe, FeSi and Cr₃Si lay about 0.1 to 0.2 eV per atom above measured ones, but those of Pt's alloys with Cr or Fe (CrPt₃, FePt, FePt₃ and Fe₃Pt) lay about as far below.", "r²SCAN can give a metal moments that are too large, or that the real one lacks, and can choose the wrong order."], "caution": "Some of these results are doubtful; see the notes after them.", "structure": {"cell": {"a": 3.522, "c": 17.649}, "sites": [["Fe", "2g", 0, 0, 0.2027], ["Fe", "2g", 0, 0, 0.4007], ["Ni", "1c", 0.5, 0.5, 0], ["Ni", "2e", 0, 0.5, 0.5], ["Ni", "2h", 0.5, 0.5, 0.2015], ["Ni", "2h", 0.5, 0.5, 0.4006], ["Ni", "4i", 0, 0.5, 0.1032], ["Ni", "4i", 0, 0.5, 0.3014], ["As", "1a", 0, 0, 0]], "relaxed_in": "r²SCAN", "before_relaxation": {"source": "a calculated one from the Alexandria database", "space_group": "P4/mmm", "cell": {"a": 3.553, "c": 17.806}, "sites": [["Fe", "2g", 0, 0, 0.2028], ["Fe", "2g", 0, 0, 0.4007], ["Ni", "1c", 0.5, 0.5, 0], ["Ni", "2e", 0, 0.5, 0.5], ["Ni", "2h", 0.5, 0.5, 0.2016], ["Ni", "2h", 0.5, 0.5, 0.4005], ["Ni", "4i", 0, 0.5, 0.1032], ["Ni", "4i", 0, 0.5, 0.3014], ["As", "1a", 0, 0, 0]]}}, "values": {"formation_energy_eV_per_atom": -0.127, "energy_above_hull_meV_per_atom": 16, "cohesive_energy_eV_per_atom": 4.69, "band_gap_eV": 0.0, "states_at_fermi_level_per_eV_per_atom": 0.63, "unenhanced_sommerfeld_coefficient_mJ_per_K2_per_mol_of_atoms": 1.48, "density_g_per_cm3": 8.94, "volume_Å3_per_atom": 10.94, "magnetic_order": "ferromagnetic", "kind_of_order_is_decided_in_this_method": false, "net_moment_μB_per_formula_unit": 22.64, "dimensions_of_bonding": 3, "is_polar": false, "nearest_neighbours_Å": {"Ni–Ni": 2.47, "Fe–Ni": 2.48, "Ni–As": 2.49}, "neighbours": {"Fe1 and Fe2": "12 Ni at 2.48 to 2.49 Å [cuboctahedron]", "Ni1": "4 As at 2.49 Å and 8 Ni at 2.53 Å", "Ni2, Ni3, Ni4 and Ni6": "4 Fe at 2.48 to 2.49 Å and 8 Ni at 2.47 to 2.49 Å [cuboctahedron]", "Ni5": "8 Ni (2 at 2.47, 4 at 2.49 and 2 at 2.53 Å), 2 Fe at 2.49 Å and 2 As at 2.53 Å", "As": "12 Ni (4 at 2.49 and 8 at 2.53 Å) [AsNi₁₂ cuboctahedron]"}, "shortest_distances_of_other_pairs_Å": {"Fe–Fe": 3.49}, "lowest_mixture_of_other_formulas": [{"formula": "FeNi3", "space_group": "Pm-3m", "share_of_atoms": 0.776, "formation_energy_eV_per_atom": -0.13, "structure_is_from": "the Materials Project"}, {"formula": "Ni12As5", "space_group": "I4/m", "share_of_atoms": 0.17, "formation_energy_eV_per_atom": -0.224, "structure_is_by_analogy": true}, {"formula": "FeNi8", "space_group": "I4/mmm", "share_of_atoms": 0.054, "formation_energy_eV_per_atom": -0.06, "structure_is_from": "Alexandria"}], "energy_above_that_mixture_meV_per_atom": 16}, "notes_on_the_results": {"notes": ["Through its 4 As, Ni1 shares edges with 12 Ni, and corners with 20 Ni (Ni–As–Ni 119 to 180°). Through its 2 As, Ni5 shares edges with 3 Ni, and corners with 16 Ni (Ni–As–Ni 59 to 180°). That count leaves out Fe.", "The formation energy is relative to ferromagnetic bcc Fe, ferromagnetic fcc Ni and black As (not its usual form).", "The relaxed crystal is itself among the listed phases, one from Alexandria.", "The magnetic order is undecided, since the lowest states are too close to rank with confidence."]}, "run_times": {"relaxation_and_ground_state": ["The learned potential PET-OMat, first guess at the structure, which DFT may not use (20 atoms): 10 s on 4 vCPUs (AMD EPYC).", "r²SCAN single point, 10 runs (20 atoms): from 31 s (144 k-points, light settings) to 1.9 min (144 k-points, spin-polarised, light settings) on 4 vCPUs (Intel Xeon), summing to 12 min.", "r²SCAN single point, 26 runs (spin-polarised): from 8 s (20 atoms, 196 k-points, light settings) to 5.1 min (80 atoms, 64 k-points, light settings) on 16 vCPUs, summing to 32 min.", "r²SCAN relaxation, 3 runs (spin-polarised): from 56 s (20 atoms, 256 k-points, 4 steps) to 6.7 min (40 atoms, 484 k-points, 5 steps) on 16 vCPUs (Intel Xeon), summing to 10 min.", "r²SCAN single point with band energies (20 atoms, 968 k-points, bands at 130 k-points, spin-polarised): 2.0 min on 16 vCPUs (Intel Xeon).", "Together these used 13 vCPU-hours."]}}